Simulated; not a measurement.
{"formula": "TiCr2B4", "space_group": "Immm", "property": "altermagnetism and spin splitting", "method": {"name": "r²SCAN", "program": "dft", "known_error": "Its classing of a given order agreed with a second analysis for all 137 antiferromagnets in our tests, so it is as sure as the calculated order and structure."}, "notes": ["In the calculated order, spins are opposed in half of the Cr–Cr pairs at 2.69 Å and in all at 2.97 Å. The real crystal's pattern can be another.", "The remaining notes are on the crystal's structure and ground state.", "r²SCAN puts the magnetic metals Cr, Fe and Co too low in energy beside many of their compounds, so one that has been made can seem unstable, most of all where that element is among its competing phases.", "r²SCAN can give a metal moments that are too large, or that the real one lacks, and can choose the wrong order."], "caution": "The crystal's structure or ground state is in some doubt; see the notes after the results.", "structure": {"cell": {"a": 2.972, "b": 3.097, "c": 12.979}, "sites": [["Ti", "2a", 0, 0, 0], ["Cr", "4j", 0.5, 0, 0.1873], ["B", "4i", 0, 0, 0.4317], ["B", "4j", 0.5, 0, 0.3593]], "relaxed_in": "r²SCAN", "starting_structure": "a calculated one from the Alexandria database"}, "values": {"is_altermagnet": false, "largest_spin_moment_within_a_sphere_μB": 1.33}, "ground_state": {"method": "r²SCAN", "program": "dft", "energy_above_hull_meV_per_atom": 55, "magnetic_order": "antiferromagnetic"}, "notes_on_the_results": {"notes": ["It isn't an altermagnet, since a translation takes one spin's atoms to the other's, which makes the two spins' bands the same at every k-point. None of the orders that were searched is one.", "The remaining notes are on the crystal's structure and ground state.", "In its magnetic order, a distortion strains the crystal by up to 0.3%, which is averaged out in the structure that is given."]}}